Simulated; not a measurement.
{"formula": "In4SnS8", "space_group": "R3m", "property": "piezoelectric response", "method": {"name": "r²SCAN, from the Berry phases and stresses of strained cells, the Born charges and the vibrations at Γ, at 0 K", "program": "dft", "known_error": "In our tests of r²SCAN on three crystals like wurtzite, d₃₃ was 2 to 20% from the measured one, and a soft crystal's coefficients, or those whose electrons' and atoms' parts largely cancel, can be much further off."}, "notes": ["The coefficients are the independent ones of one domain, in Voigt's notation, with x along a and y in the plane of a and b. e is for a held strain, and d for a free crystal. Both change sign in the inverted crystal.", "The values leave out spin–orbit coupling."], "structure": {"cell": {"a": 7.594, "c": 18.581}, "sites": [["In", "3a", 0, 0, 0], ["In", "9b", 0.1541, 0.8459, 0.4657], ["Sn", "3a", 0, 0, 0.6203], ["S", "3a", 0, 0, 0.3831], ["S", "3a", 0, 0, 0.8668], ["S", "9b", 0.1543, 0.8457, 0.7147], ["S", "9b", 0.1715, 0.8285, 0.2159]], "relaxed_in": "r²SCAN", "starting_structure": "a calculated one from the Materials Project"}, "values": {"largest_longitudinal_e_C_per_m2": 0.2, "largest_longitudinal_d_pC_per_N": 2.9, "largest_shear_d_pC_per_N": 4.5, "size_of_hydrostatic_d_pC_per_N": 0.5, "largest_longitudinal_g_mV_m_per_N": 24.5, "largest_thickness_coupling_k2_percent": 0.3, "largest_shear_thickness_coupling_k2_percent": 0.6, "largest_clamped_film_e31f_C_per_m2": 0.19, "largest_harvesting_figure_GPa": 0.32, "e_C_per_m2": {"e15": -0.08, "e22": 0.05, "e31": -0.13, "e33": 0.2}, "d_pC_per_N": {"d15": -3.8, "d22": 0.2, "d31": -1.7, "d33": 2.9}, "elastic_constants_GPa": {"C11": 92.8, "C12": 40.0, "C13": 33.1, "C33": 107, "C44": 19.8, "C14": 11.1}}, "ground_state": {"method": "r²SCAN", "program": "dft", "energy_above_hull_meV_per_atom": 19, "magnetic_order": "none"}, "notes_on_the_results": {"notes": ["The longitudinal e is largest in size along c, at +0.20 C/m². Of that, +0.14 comes from the electrons with the atoms held, and +0.06 from the atoms' shifts, to which the vibration at 213 cm⁻¹ (59% S and 31% Sn, by kinetic energy) gives +0.18.", "A plate's most nearly longitudinal thickness vibration has a coupling k² of up to 0.3%, with the plate's normal along c. Along it, the static permittivity with the cell held is 13.4, and the stiffness against stretching is 107 GPa. A shear thickness vibration's k² is up to 0.6%, with the normal along (x, y, z) = (0.00, −0.57, 0.82). Its motion is along (x, y, z) = (0.00, 0.84, 0.55), with an e of 0.16 C/m² in size and a stiffness at zero field of 35.3 GPa. The static permittivity along that normal is 13.0.", "In a film that its substrate holds in the plane, the transverse coefficient e₃₁,f, which is the charge on its faces for a stretch in the plane, is up to 0.19 C/m² in size, with the film's normal along (x, y, z) = (0.00, −0.07, 1.00). With that normal, e₃₁,f is −0.19 C/m² for a stretch along (x, y, z) = (1.00, 0.00, 0.00), against −0.18 for one across that. Of the −0.19, −0.12 comes from the electrons with the atoms held, and −0.07 from the atoms' shifts, to which the vibration at 191 cm⁻¹ (71% In, 18% S and 11% Sn, by kinetic energy) gives −0.07. The harvesting figure e₃₁,f²/ε is up to 0.32 GPa, with the normal along (x, y, z) = (0.00, −0.07, 1.00), where the film's relative permittivity is 13.4.", "In size, the largest longitudinal d is 2.9 pC/N, along c. The largest voltage coefficient g of a plate with electrodes on its faces, which is d over the free crystal's permittivity, both along its normal, is 24.5 mV m/N, along c. The largest shear coefficient of any cut is 4.5 pC/N in size, with the field along (x, y, z) = (0.00, −0.52, 0.86), and the shear in a plane that contains the field. The hydrostatic coefficient, which is the polarisation that an equal pressure on all sides gives, is 0.5 pC/N in size. For a field along the polar axis, in whichever sense gives the larger result, the least of the three principal strain coefficients is −1.7 pC/N.", "The remaining notes are on the crystal's structure and ground state.", "At its size, the gap in r²SCAN is typically 20 to 40% too narrow, by our tests, and can be under half the real one."]}, "run_times": {"this_property": ["r²SCAN DFPT Γ-point phonons, permittivity and Born charges with their ground state (13 atoms, 5×5×5 k-mesh, further k-points of its own for the field's response): 1.8 min on 16 vCPUs (AMD EPYC).", "r²SCAN single point with Berry-phase polarisation (13 atoms, 6×6×6 k-mesh): 25 s on 4 vCPUs (AMD EPYC).", "r²SCAN single point with Berry-phase polarisation, 4 runs (13 atoms, 6×6×6 k-mesh): 16 to 17 s each on 16 vCPUs (AMD EPYC), summing to 67 s.", "Together these used 49 vCPU-minutes."]}}